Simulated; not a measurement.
{"formula": "BiMg2VO6", "space_group": "Pnma", "property": "relaxed structure and ground state", "method": {"name": "r²SCAN+rVV10", "program": "dft", "spin_orbit_shift_from": {"band gap": "r²SCAN+rVV10+SOC", "formation energy": "r²SCAN+rVV10+SOC"}, "in_general": "The crystal is relaxed with density functional theory in a plane-wave PAW code, using r²SCAN+rVV10, with spin. That is r²SCAN, a meta-GGA functional, with the nonlocal rVV10 term for dispersion forces. DFT starts from a learned potential's guess (PET-MAD or PET-OMat) where that lies near the starting structure, and from the starting structure too where the guess goes far. A few collinear magnetic orders are tried wherever a moment survives, and the relaxation keeps the starting symmetry unless such an order lowers it. All this is at 0 K, for perfectly ordered crystals, without zero-point energy, spin–orbit coupling or a Hubbard U.", "caveats": ["The edges weren't searched for, so the gap with spin–orbit coupling may be narrower."]}, "structure": {"cell": {"a": 12.147, "b": 5.437, "c": 7.887}, "sites": [["Bi", "4c", 0.0938, 0.25, 0.0127], ["Mg", "4c", 0.4065, 0.25, 0.1871], ["Mg", "4c", 0.4168, 0.25, 0.8013], ["V", "4c", 0.1982, 0.25, 0.4789], ["O", "4c", 0.257, 0.25, 0.2854], ["O", "4c", 0.2949, 0.25, 0.6322], ["O", "8d", 0.0073, 0.5031, 0.8299], ["O", "8d", 0.1165, 0.5088, 0.4931]], "relaxed_in": "r²SCAN+rVV10", "starting_structure": "a calculated one from the Materials Project", "before_relaxation": {"space_group": "Pnma", "cell": {"a": 12.492, "b": 5.525, "c": 8.015}, "sites": [["Bi", "4c", 0.0907, 0.25, 0.0127], ["Mg", "4c", 0.4052, 0.25, 0.1878], ["Mg", "4c", 0.4153, 0.25, 0.8012], ["V", "4c", 0.1984, 0.25, 0.4813], ["O", "4c", 0.2592, 0.25, 0.2892], ["O", "4c", 0.2935, 0.25, 0.6366], ["O", "8d", 0.0074, 0.5021, 0.8287], ["O", "8d", 0.1173, 0.5103, 0.4934]]}}, "values": {"volume_Å3_per_atom": 13.02, "density_g_per_cm3": 5.16, "formation_energy_eV_per_atom": -2.519, "cohesive_energy_eV_per_atom": 5.34, "band_gap_eV": 3.67, "least_direct_gap_eV": 3.67, "formation_energy_with_spin_orbit_eV_per_atom": -2.477, "band_gap_with_spin_orbit_eV": 3.5, "magnetic_order": "none"}, "notes_on_the_results": {"notes": ["Relaxed BiMg₂VO₆: space group Pnma, 40 atoms in the primitive cell, 13.02 Å³ per atom, 5.16 g/cm³", "Neighbours: Bi has 5 O (2 at 2.20, 2 at 2.25 and 1 at 2.92 Å) [2 more O at 3.18 Å]. Mg1 and Mg2 have 5 O at 1.97 to 2.04 Å [MgO₅ square pyramid]. V has 4 O (1 at 1.68, 1 at 1.69 and 2 at 1.73 Å) [VO₄ tetrahedron]. O1 has 1 V at 1.68 Å, 1 Mg at 1.97 Å and 1 Bi at 2.92 Å. O2 has 1 V at 1.69 Å and 1 Mg at 1.99 Å. O3 has 2 Mg at 2.04 Å and 2 Bi at 2.20 and 2.25 Å. O4 has 1 V at 1.73 Å and 2 Mg at 2.03 and 2.04 Å. The shortest Mg–Mg distance is 3.05 Å, Bi–Mg 3.28 Å, Mg–V 3.36 Å, Bi–Bi 3.55 Å and Bi–V 3.72 Å.", "Formation energy: −2.519 eV per atom, from rhombohedral Bi (space group R-3m), hcp Mg (space group P6_3/mmc), bcc V (space group Im-3m) and O₂ molecules.", "Magnetism: no moments survive from a start with parallel spins.", "Band gap (r²SCAN+rVV10): 3.67 eV, direct, at a point near k = (0, 0, 0.44). The valence bands are as high at a point near k = (0.06, 0.14, 0.5), to within 0.01 eV. Here k is in the reciprocal axes of the conventional cell.", "Band gap in r²SCAN+rVV10, with spin–orbit coupling: 3.50 eV, against 3.67 eV without it. The edges weren't searched for, so the gap with it may be narrower. With it the least direct gap is 3.51 eV.", "In r²SCAN+rVV10 the coupling raises the formation energy by 0.042 eV per atom, to −2.477."]}, "run_times": {"this_calculation": ["The learned potential PET-OMat, first guess at the structure, which DFT may not use (40 atoms): 9 s on 4 vCPUs (AMD EPYC).", "r²SCAN+rVV10 single point, 2 runs (40 atoms): 12 s (105 k-points) and 28 s (24 k-points, spin-polarised) on 16 vCPUs.", "r²SCAN+rVV10 single point (40 atoms, 12 k-points): 13 s on 4 vCPUs (AMD EPYC).", "r²SCAN+rVV10 relaxation (40 atoms, 24 k-points, 7 steps): 24 s on 16 vCPUs (Intel Xeon).", "r²SCAN+rVV10 single point with band energies, 3 runs (40 atoms, 24 k-points): from 13 s (bands at 34 k-points) to 30 s (bands at 60 k-points) on 16 vCPUs, summing to 58 s.", "r²SCAN+rVV10+SOC single point with band energies (40 atoms, 12 k-points, bands at 14 k-points): 40 s on 16 vCPUs (Intel Xeon).", "Together these used 45 vCPU-minutes."]}}